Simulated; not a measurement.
{"series": "XPS lines: interstitial H in a stack of amorphous HfO₂ on monolayer MoS₂, by its depth at interface 1, monolayer MoS₂ under amorphous HfO₂", "what_changes": "its depth. The atom with the hole differs too, as each member says", "about": "These values are gathered from the members' own records, and the series may have further members that aren't given here. A pair of members is compared in the methods that have both. The methods disagree on it if two put it in opposite orders, each by more than any stated margin, and it's otherwise too close to tell if one is within that margin. Signs are counted likewise. A percentage is null where the mean size is within the margin. Agreement between methods doesn't show that they're right.", "quantities": [{"quantity": "the change that the defect makes in an atom's Hf 4f binding energy, in eV, with the defect in charge +1", "methods_and_checks": ["XPS binding energies by ΔSCF in VASP 6.6.1, with plane waves to 420 eV and PAW potentials, in the screened hybrid HSE06, the meta-GGA r²SCAN and the GGA PBEsol, each self-consistent. A binding energy is the total energy with one core electron taken from one atom, less the ground state's, with the atoms held. The valence electrons relax about the hole. The hole is spherical and has no spin, and the other core electrons are frozen, so there are no multiplets, spin–orbit splittings, satellites or widths. The structures were relaxed beforehand in our DFT code's HSE06 with D3(BJ). The runs have the one k-point (¼, ¼, ¼). The electron leaves the cell, and the hole's periodic images are removed by this study's own solution of Komsa and Pasquarello's model, with the layers' calculated optical permittivities. That leaves a lone hole at its nearest interface, with the thick layer on each side going on for ever, and with any layer of under 8.5 Å between them as it is. No layer has free carriers. That model has 0.9 Å of vacuum on each side of the monolayer, which best fitted the calculated potential about holes in such stacks. The defect has the lowest form that a search found near its site, from starts that were built by rule or proposed by learned potentials. It's named as it was built, and its bonds show what it became. Only a few of the added and near atoms have a hole. Most near ones were picked for a bond to an added atom or for the largest change of their potential in our DFT code, so they aren't typical. Each charge has the spin that a search for lower electronic states found in our DFT code, and keeps it with the hole. Of the charges that stayed at the defect, those given are up to three that HSE06 has lowest as the Fermi level crosses the gap of monolayer MoS₂, with the one at its top, and the neutral one of a bare O vacancy. None under −4 was tried, and those over +4 only for some impurities and added protons. The defect's own images are removed by that model too, with static permittivities, and its cell is lined up with the clean stack at the far atoms. Each binding energy is calculated as a difference from the same line in a gas. A shift uses no measured value. The valence edge of monolayer MoS₂ is the lone sheet's, at the layer's middle in the clean stack, in each functional's own bands, and a crystal's includes spin–orbit coupling. Its distance from this cell's last filled level is our DFT code's, with r²SCAN's for PBEsol. A measurement from the Fermi level is higher by that level's height over the edge. Against measurements, this study's HSE06 values (r²SCAN's at metals) were off on average by 0.32 eV (28.4%) in 55 shifts of atoms at interfaces or defects (with the right sign in 50 of the 51 of 0.3 eV or more), 0.33 eV (12.1%) in 16 shifts between layers (with the right sign in 16 of the 16 of 0.3 eV or more) and 0.42 eV (42% of a typical shift of 1 eV) in 38 lines counted from another element's or from a metal's Fermi level. Our marks are 25% with nine right signs in ten for each of the first two groups, and 0.5 eV for the third. By those, the first misses. Without GeO₂'s values, whose miss led us to change Ge's PAW file, the first group was 0.29 eV (26.6%) off, and the first misses. 49 more measured values have no calculated one. A measured peak's assignment to a bonding is itself often inferred, and some were measured on another shell, as Ga's and Ge's 3d. As a test of the frozen core, HSE06's shifts between gas molecules were set against all-electron ΔSCF in PySCF: Hf 4f was, on average over 3 shifts, 0.29 eV (21%) too large. Each value is one atom's, in one small model, and atoms of one bonding differ by a few tenths of an eV in a glass. The core is frozen but for the hole."], "members": [{"member": "interstitial H, 0.2 Å into the amorphous HfO₂ from interface 1: Hf69, 2.7 Å from the defect's centre, with bonds to six O", "HSE06": 0.64, "r²SCAN": 0.61, "PBEsol": 0.56}, {"member": "interstitial H, 3.7 Å into the amorphous HfO₂ from interface 1: Hf67, bonded to the added H, with bonds to seven O and one H", "HSE06": 0.47, "r²SCAN": 0.45, "PBEsol": 0.41}, {"member": "interstitial H, 5.9 Å into the amorphous HfO₂ from interface 2: Hf72, 2.6 Å from the defect's centre, with bonds to six O", "HSE06": 0.52, "r²SCAN": 0.48, "PBEsol": 0.43}], "agreement": {"margin": 0.1, "all methods": {"on_each_member's_sign": {"agree": 3, "disagree": 0}, "on_each_pair's_order": {"agree": 2, "disagree": 0, "too_close_to_tell": 1}}, "r²SCAN against HSE06": {"on_each_member's_sign": {"agree": 3, "disagree": 0}, "on_each_pair's_order": {"agree": 2, "disagree": 0, "too_close_to_tell": 1}, "mean_difference": -0.03, "mean_absolute_difference_as_percent_of_the_mean_size": 5.5, "mean_absolute_difference_in_changes_between_members_as_percent_of_their_mean_size": 11.8}, "PBEsol against HSE06": {"on_each_member's_sign": {"agree": 3, "disagree": 0}, "on_each_pair's_order": {"agree": 2, "disagree": 0, "too_close_to_tell": 1}, "mean_difference": -0.0767, "mean_absolute_difference_as_percent_of_the_mean_size": 14.1, "mean_absolute_difference_in_changes_between_members_as_percent_of_their_mean_size": 17.6}}}, {"quantity": "the change that the defect makes in an atom's O 1s binding energy, in eV, with the defect in charge +1", "methods_and_checks": ["XPS binding energies by ΔSCF in VASP 6.6.1, with plane waves to 420 eV and PAW potentials, in the screened hybrid HSE06, the meta-GGA r²SCAN and the GGA PBEsol, each self-consistent. A binding energy is the total energy with one core electron taken from one atom, less the ground state's, with the atoms held. The valence electrons relax about the hole. The hole is spherical and has no spin, and the other core electrons are frozen, so there are no multiplets, spin–orbit splittings, satellites or widths. The structures were relaxed beforehand in our DFT code's HSE06 with D3(BJ). The runs have the one k-point (¼, ¼, ¼). The electron leaves the cell, and the hole's periodic images are removed by this study's own solution of Komsa and Pasquarello's model, with the layers' calculated optical permittivities. That leaves a lone hole at its nearest interface, with the thick layer on each side going on for ever, and with any layer of under 8.5 Å between them as it is. No layer has free carriers. That model has 0.9 Å of vacuum on each side of the monolayer, which best fitted the calculated potential about holes in such stacks. The defect has the lowest form that a search found near its site, from starts that were built by rule or proposed by learned potentials. It's named as it was built, and its bonds show what it became. Only a few of the added and near atoms have a hole. Most near ones were picked for a bond to an added atom or for the largest change of their potential in our DFT code, so they aren't typical. Each charge has the spin that a search for lower electronic states found in our DFT code, and keeps it with the hole. Of the charges that stayed at the defect, those given are up to three that HSE06 has lowest as the Fermi level crosses the gap of monolayer MoS₂, with the one at its top, and the neutral one of a bare O vacancy. None under −4 was tried, and those over +4 only for some impurities and added protons. The defect's own images are removed by that model too, with static permittivities, and its cell is lined up with the clean stack at the far atoms. Each binding energy is calculated as a difference from the same line in a gas, and put on an absolute scale by the measured O 1s at 539.9 eV in H₂O (as given in Huang, J. Chem. Theory Comput., 20, 7990, 2024). A shift uses no measured value. The valence edge of monolayer MoS₂ is the lone sheet's, at the layer's middle in the clean stack, in each functional's own bands, and a crystal's includes spin–orbit coupling. Its distance from this cell's last filled level is our DFT code's, with r²SCAN's for PBEsol. A measurement from the Fermi level is higher by that level's height over the edge. Against measurements, this study's HSE06 values (r²SCAN's at metals) were off on average by 0.32 eV (28.4%) in 55 shifts of atoms at interfaces or defects (with the right sign in 50 of the 51 of 0.3 eV or more), 0.33 eV (12.1%) in 16 shifts between layers (with the right sign in 16 of the 16 of 0.3 eV or more) and 0.42 eV (42% of a typical shift of 1 eV) in 38 lines counted from another element's or from a metal's Fermi level. Our marks are 25% with nine right signs in ten for each of the first two groups, and 0.5 eV for the third. By those, the first misses. Without GeO₂'s values, whose miss led us to change Ge's PAW file, the first group was 0.29 eV (26.6%) off, and the first misses. 49 more measured values have no calculated one. A measured peak's assignment to a bonding is itself often inferred, and some were measured on another shell, as Ga's and Ge's 3d. Of the shifts in the first two groups, O's 12 were 0.50 eV (32.1%) off. As a test of the frozen core, HSE06's shifts between gas molecules were set against all-electron ΔSCF in PySCF: O 1s was, on average over 15 shifts, 0.02 eV (1%) off. Each value is one atom's, in one small model, and atoms of one bonding differ by a few tenths of an eV in a glass. The core is frozen but for the hole."], "members": [{"member": "interstitial H, 0.2 Å into the amorphous HfO₂ from interface 1: O160, bonded to the added H, with bonds to two Hf and one H", "HSE06": 2.69, "r²SCAN": 2.62, "PBEsol": 2.42}, {"member": "interstitial H, 3.7 Å into the amorphous HfO₂ from interface 1: O132, 1.4 Å from the defect's centre, with bonds to three Hf", "HSE06": 0.58, "r²SCAN": 0.57, "PBEsol": 0.54}, {"member": "interstitial H, 3.7 Å into the amorphous HfO₂ from interface 1: O143, bonded to the added H, with bonds to three Hf and one H", "HSE06": 1.79, "r²SCAN": 1.76, "PBEsol": 1.61}, {"member": "interstitial H, 5.9 Å into the amorphous HfO₂ from interface 2: O130, bonded to the added H, with bonds to two Hf and one H", "HSE06": 2.21, "r²SCAN": 2.16, "PBEsol": 1.97}], "agreement": {"margin": 0.1, "all methods": {"on_each_member's_sign": {"agree": 4, "disagree": 0}, "on_each_pair's_order": {"agree": 6, "disagree": 0}}, "r²SCAN against HSE06": {"on_each_member's_sign": {"agree": 4, "disagree": 0}, "on_each_pair's_order": {"agree": 6, "disagree": 0}, "mean_difference": -0.04, "mean_absolute_difference_as_percent_of_the_mean_size": 2.2, "mean_absolute_difference_in_changes_between_members_as_percent_of_their_mean_size": 3.0}, "PBEsol against HSE06": {"on_each_member's_sign": {"agree": 4, "disagree": 0}, "on_each_pair's_order": {"agree": 6, "disagree": 0}, "mean_difference": -0.182, "mean_absolute_difference_as_percent_of_the_mean_size": 10.0, "mean_absolute_difference_in_changes_between_members_as_percent_of_their_mean_size": 11.1}}}]}